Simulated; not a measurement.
{"property": "adsorption energy", "adsorbate": "WOCl4", "adsorbate_name": "tetrachlorooxotungsten", "adsorbate_formula": "Cl4OW", "surface": "a free monolayer of MoS₂", "series": ["Adsorption of compounds of W on a free monolayer of MoS₂, changing the ligands"], "definition": "The energy of the slab with one adsorbate, less those of the relaxed clean slab and the free adsorbate, so that a negative one means binding. It has no zero-point, thermal or spin–orbit term.", "method": "Plane-wave PAW DFT, with a dipole correction and Gaussian smearing of 0.01 eV, extrapolated to none. r²SCAN+rVV10 relaxed the slabs at a cutoff of 570 eV with a shifted 2×2 mesh. rev-vdW-DF2, RPBE-D3, HSE06-D3 and ωB97M-V are self-consistent single points on those structures, at 510 eV (570 for ωB97M-V). D3 is the dftd3 library's, with zero damping for RPBE and Becke–Johnson damping for HSE06. The free adsorbate is in a box, at Γ. The DFT code's cutoffs are the middle of a smooth edge, and its single points have its search for lower electronic states. The slab's runs have no spin, and that with the adsorbate was tested for a magnetic state.", "slab": "The sheet has the bulk crystal's lattice, and one atom is held so that it can't drift. Its cell has 32 S and 16 Mo, and one adsorbate on one side, which is 0.72 per nm².", "search": "The learned potential PET-MAD with D3 and another learned potential proposed poses from 208 starts and 48 further moves. DFT took a few steps in 10 trials, and went on to relax 4. The search was for the whole molecule, and didn't look for its reactions, whose products may lie much lower. Starts were put in contact, so a barrier may lie between the gas and a structure here.", "known_errors": "Against 9 measured energies of hydrocarbons, N₂ and CO on graphite or graphene, r²SCAN+rVV10 passed our check. It missed them by 0.01 eV on average (3% of their mean), and changes between like cases by 0.02 eV (7%). The other methods' errors in the energies were 6% in rev-vdW-DF2 and 6% in RPBE-D3. None of those adsorbates had Cl or W, so this case counts as unchecked. In 76 adsorptions of molecules on silicon and, less often, its oxide and nitride, mostly weak ones, the mean differences from our values corrected to CCSD(T) were 8% (0.05 eV) for r²SCAN+rVV10, 10% for rev-vdW-DF2, 12% for ωB97M-V, 15% for RPBE-D3 and 17% for HSE06-D3. In 70 random cases, two searches that were at least as thorough as this one differed by over 0.05 eV in five (by up to 1.2 eV, or about 50%), and in a sixth only one of them found a minimum with the molecule whole. So a lower structure is missed in a few per cent or more. In 25 cases, 1.3 to 2 times the area moved the energy by 0.02 eV on average (1%), and 0.19 at most. In 27 cases on nine crystalline faces, a slab half as thick again moved it by 0.01 eV on average (1%) and 0.08 at most, but on rutile TiO₂(110) the thickness moved it by up to 0.3 eV (12%).", "adsorption_energy_eV": {"r²SCAN+rVV10": -0.53, "rev-vdW-DF2": -0.5, "RPBE-D3": -0.63, "HSE06-D3": -0.93, "ωB97M-V": -0.65}, "agreement": "The 5 functionals agree on the sign. They span 0.43 eV, or 81% of r²SCAN+rVV10's value.", "log10_of_the_desorption_rate_per_s": {"about": "Only an estimate, which takes the binding energy for the barrier. Its prefactor of 1e16 per second is assumed, and could be off by two or three powers of ten. Each 0.1 eV of error in the energy is about another, and r²SCAN+rVV10 mostly binds too strongly, so the true rate is probably higher, and may lie outside the range. A reaction may come first.", "150 °C": {"r²SCAN+rVV10": 10, "range_over_the_functionals": [5, 10]}, "300 °C": {"r²SCAN+rVV10": 11, "range_over_the_functionals": [8, 12]}}, "in_r²SCAN+rVV10": {"geometry": {"about": "A bond here is a distance within 0.4 Å of the sum of two covalent radii, or 0.3 Å with H.", "binding": "No atom of it is within bonding distance of the surface, and it has no ordinary hydrogen bond.", "pair_that_comes_nearest_to_a_bond_ang": {"adsorbate W to surface S": 3.91}, "height_of_its_lowest_Cl_over_the_outermost_S_ang": 3.23, "its_most_changed_bonds_free_and_adsorbed_ang": {"W–Cl": [[2.286, 2.29], [2.286, 2.289], [2.286, 2.288], [2.286, 2.288]], "W–O": [[1.672, 1.671]]}, "largest_move_in_the_slab_but_for_H_ang": {"S": 0.01}, "shortest_distance_to_its_periodic_images_ang": 8.41}, "parts_of_the_energy_eV": {"straining_the_slab": 0.0, "straining_the_adsorbate": 0.0, "joining_the_two_in_those_shapes": -0.53}, "rVV10's_term_within_the_whole_eV": -0.41, "bader_charges_e": {"net_on_the_adsorbate's_atoms": -0.01}, "dipole_of_the_free_adsorbate_debye": 0.61, "shift_of_the_vacuum_level_on_adsorption_eV": 0.15, "vibrations": {"about": "Harmonic and unscaled. The slab is fixed. Modes against the surface are rough, and those under 100 cm⁻¹ aren't listed.", "free_per_cm": [1059, 404, 388, 385, 325, 263, 263, 227, 160, 157, 157], "adsorbed_per_cm": [1060, 401, 377, 375, 322, 265, 263, 225, 158, 154, 153], "change_of_zero_point_energy_on_adsorption_eV": 0.01}, "structure": {"about": "In Å, from the slab's nearest atom, with z along the outward normal.", "cell_ang": [[12.693, 0.0, 0.0], [-6.346, 10.992, 0.0], [0.0, 0.0, 24.0]], "adsorbate": ["W -2.16 1.93 3.79", "O -2.18 1.91 5.46", "Cl -0.02 2.60 3.31", "Cl -4.28 1.26 3.24", "Cl -2.82 4.05 3.27", "Cl -1.49 -0.19 3.24"], "nearest_atoms_of_the_slab": ["S 0.00 0.00 0.00", "S -3.18 5.50 0.00", "S -4.77 2.75 0.00", "S -3.18 0.00 0.00", "S -1.60 2.74 0.01", "S 1.59 2.75 0.01", "S -6.35 0.00 0.01", "S -1.59 -2.75 0.01", "S -0.01 5.49 0.01", "Mo -4.77 0.92 -1.55"]}}, "orbital_levels_from_the_vacuum_eV": {"about": "A thin slab's edges differ from a thick crystal's, and may be those of either face. An empty level within 1.2 eV of the vacuum is left out.", "r²SCAN+rVV10": {"clean_slab_over_the_whole_zone": {"highest_filled": -6.16, "lowest_empty": -4.4}, "free_adsorbate": {"highest_filled": -7.93, "lowest_empty": -5.57}, "clean_slab_on_the_mesh": {"highest_filled": -6.19, "lowest_empty": -4.34}, "with_the_adsorbate_on_the_mesh": {"highest_filled": -6.32, "lowest_empty": -5.67, "shares_of_those_on_the_adsorbate": [0.01, 0.99]}}, "HSE06": {"clean_slab_over_the_whole_zone": {"highest_filled": -6.38, "lowest_empty": -4.23}, "free_adsorbate": {"highest_filled": -8.56, "lowest_empty": -5.33}, "clean_slab_on_the_mesh": {"highest_filled": -6.44, "lowest_empty": -4.16}, "with_the_adsorbate_on_the_mesh": {"highest_filled": -6.61, "lowest_empty": -5.41, "shares_of_those_on_the_adsorbate": [0.01, 0.99]}}}, "runs_below": "They are those on the slab with its adsorbate, and any that ran out of memory. The references' had like inputs, and are left out with their warnings. The first steps were stopped after six on purpose, which the DFT code can call a failure.", "run_times": ["relaxations with a learned potential, and not DFT (54 atoms): 15 s on one shared H100.", "search for poses with the learned potential PET-MAD-S 1.6.0 and D3 (54 atoms): 557 s on 16 vCPUs (AMD EPYC).", "r²SCAN+rVV10 first steps from several poses in the DFT code, 3 runs (54 atoms): 222 to 1,058 s each on 8 vCPUs (AMD EPYC, Intel Xeon).", "r²SCAN+rVV10 relaxation, 3 runs (54 atoms): 36 to 69 s each on 8 vCPUs (AMD EPYC).", "r²SCAN+rVV10 forces at displaced structures, for vibrations, in the DFT code (54 atoms): 1,630 s on 8 vCPUs (AMD EPYC).", "r²SCAN+rVV10 single point, 2 runs (54 atoms): 539 to 1,342 s each on 8 vCPUs (AMD EPYC, Intel Xeon).", "rev-vdW-DF2 and RPBE single points (54 atoms): 75 s on 8 vCPUs (AMD EPYC).", "HSE06 single point (54 atoms): 1,232 s on 8 vCPUs (AMD EPYC).", "run in the DFT code that needed more memory: 1,372 s on 8 vCPUs (AMD EPYC).", "ωB97M-V single point (54 atoms): 2,021 s on 16 vCPUs (Intel Xeon)."]}